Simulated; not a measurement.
{"formula": "SrGaSbO", "space_group": "P6_3mc", "property": "surface energy and band edges", "of": {"face": "(1 0 -1 0)", "termination": "half a plane of Ga2O2, with SrSb at 1.22 Å beneath it as cut"}, "method": {"name": "r²SCAN on a slab, with HSE06 for the band edges that are marked so", "program": "dft", "known_error": "In our tests on ten faces, ionisation energies were on average 0.4 eV off in HSE06 and 0.8 in r²SCAN, and up to 1.1 and 1.7 too low (MgO), and seven faces' affinities 0.3 and 0.4 eV off on average, and up to 0.9 and 1.2; the surface energy is untested."}, "notes": ["The band edges are the crystal's own, and leave out the face's states in the gap.", "The cut leaves half of one plane on each side, and a face that ends in a whole plane can have very different values.", "The cut breaks 3.8 Ga–Sb (2.65 Å), 3.8 Sr–O (2.51 Å) and 3.8 Sr–Sb (3.59 Å) bonds per nm², for the two new faces together.", "The slab is bare and stoichiometric. A learned potential (PET-OMat) chose its cut and starting positions, from which r²SCAN relaxed it, with its middle held. A reconstruction may have been missed.", "The remaining notes are on the crystal's structure and ground state.", "The gap in r²SCAN is typically 20 to 30% too narrow, by our tests.", "With spin–orbit coupling a gap in r²SCAN is usually too narrow, so it needn't be nearer the real one than the gap without."], "caution": "The crystal's structure or ground state is in some doubt; see the notes after the results.", "structure": {"cell": {"a": 4.216, "c": 12.336}, "sites": [["Sr", "2b", "1/3", "2/3", 0], ["Ga", "2a", 0, 0, 0.2012], ["Sb", "2b", "1/3", "2/3", 0.2857], ["O", "2a", 0, 0, 0.0501]], "relaxed_in": "r²SCAN", "starting_structure": "a guess, made by putting other elements into another crystal's structure, and relaxing or resizing it with learned potentials", "slab": {"atoms": 40, "thickness_A": 18.3, "surface_cell": {"a": 4.22, "b": 12.34, "gamma": 90.0}}}, "values": {"surface_energy_J_per_m2": 0.54, "ionisation_energy_eV": 3.76, "electron_affinity_eV": 2.36, "ionisation_energy_hse06_eV": 3.9, "electron_affinity_hse06_eV": 2.22, "gap_at_face_eV": 0.99, "empty_surface_states_below_conduction_bottom_eV": 0.41, "tensile_surface_stress_averaged_over_directions_N_per_m": -0.1, "outer_atoms_move_out_from_slab_middle_A": {"Ga": -0.63, "O": -0.61}}, "ground_state": {"method": "r²SCAN", "program": "dft", "energy_above_hull_meV_per_atom": 7, "magnetic_order": "none"}, "notes_on_the_results": {"notes": ["The values leave out spin–orbit coupling, which takes the crystal's gap from 1.40 to 1.19 eV, and can move both band edges.", "The remaining notes are on the crystal's structure and ground state.", "The crystal lies 7 meV per atom above another structure of this formula, one from our own calculations in space group R3m."]}, "run_times": {"this_property": ["The learned potential PET-OMat, first guess at the structure, which DFT may not use (8 atoms): 12 s on 4 vCPUs (AMD EPYC).", "The learned potential PET-OMat, screening and relaxations of candidate slabs, 4 runs (at most 128 atoms): from 23 s (1 face) to 5.0 min (13 faces) on 16 vCPUs, summing to 7.6 min.", "r²SCAN relaxation in a fixed cell, 7 runs (cell with vacuum): from 16 s (40 atoms, 6 k-points, 5 steps) to 2.7 min (40 atoms, 27 k-points, 8 steps) on 16 vCPUs, summing to 8.3 min.", "r²SCAN single point, 13 runs: from 9 s (8 atoms, 50 k-points) to 3.8 min (8 atoms, 1,235 k-points) on 4 vCPUs (Intel Xeon), summing to 12 min.", "r²SCAN single point, 7 runs (cell with vacuum): from 7 s (16 atoms, 169 k-points) to 4.6 min (40 atoms, 65 k-points) on 16 vCPUs, summing to 11 min.", "r²SCAN single point with band energies, 2 runs (cell with vacuum): 2.1 min (40 atoms, 10 k-points, bands at 21 k-points) and 2.4 min (64 atoms, 6 k-points, bands at 14 k-points) on 16 vCPUs (Intel Xeon).", "r²SCAN single point with band energies, 2 runs (8 atoms, bands at 1 k-point): 9 s (50 k-points) and 13 s (147 k-points) on 4 vCPUs (Intel Xeon).", "HSE06 single point with band energies (8 atoms, 147 k-points, bands at 1 k-point): 11 s on 16 vCPUs (AMD EPYC).", "HSE06 single point, 3 runs (cell with vacuum): from 40 s (40 atoms, 2 k-points) to 2.4 min (24 atoms, 10 k-points) on 16 vCPUs (Intel Xeon), summing to 4.0 min.", "Together these used 10 vCPU-hours.", "These runs were for 4 cuts of its faces together."]}}